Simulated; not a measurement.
{"formula": "FePO4", "space_group": "P2_1/c", "property": "dielectric response", "method": {"name": "r²SCAN+U (U = 2.5 eV on Fe) finite displacements for the vibrations and the Born charges, by forces and Berry phases, and HSE06 perturbation theory for the electronic permittivity, at 0 K, in its magnetic order", "program": "dft", "known_error": "In our tests of this method on magnetic insulators in which HSE06 gave a value, most of them with a U, the electronic permittivity was typically 5% from the measured one (12 crystals, whose mean errors reached 10%), and the static one typically 7% (15, many measured at room temperature, whose mean errors reached 21%)."}, "notes": ["Perturbation theory here doesn't take r²SCAN with spin, so the electronic permittivity is HSE06's, on the same structure.", "The indices and the reflectance, at normal incidence, hold well below the gap and above the vibrations, and the polarisability is by Clausius and Mossotti's relation. A single permittivity is a mean over directions, and the single index and the reflectance follow from the mean electronic permittivity. The principal indices are listed lowest first, and the birefringence is their spread.", "Tensors have x along a and y in the plane of a and b, and a Born tensor is that of the atom at its site's listed position, with a row for each direction of the field. An element's sites are numbered in the structure's order.", "The listed frequencies are harmonic, at Γ and transverse, with each degenerate set given once. Stability away from Γ wasn't calculated.", "The remaining notes are on the crystal's structure and ground state.", "A real form can lie above another if it is made at high pressure or temperature. DFT can also misrank two forms, as r²SCAN puts rutile above anatase, and hcp Co above bcc.", "In our tests on oxides, the gap in r²SCAN with a U missed measured ones by 0.5 eV on average, and was about as often too wide as too narrow.", "r²SCAN+U can choose the wrong magnetic order, or give one to a crystal that really has none."], "caution": "The crystal's structure or ground state is in some doubt; see the notes after the results.", "values": {"static_permittivity": 7.73, "electronic_permittivity": 3.08, "ionic_permittivity": 4.65, "refractive_index": 1.75, "principal_refractive_indices": [1.731, 1.765, 1.765], "birefringence": 0.034, "reflectance_below_the_gap": 0.075, "electronic_polarisability_Å3_per_formula_unit": 8.13, "static_permittivity_tensor": [[6.96, 0, -0.88], [0, 7.9, 0], [-0.88, 0, 8.32]], "electronic_permittivity_tensor": [[3.0, 0, 0.03], [0, 3.12, 0], [0.03, 0, 3.11]], "born_charges_e": [{"site": "Fe", "mean": 3.58, "tensor": [[3.36, -0.28, -0.11], [-0.41, 3.76, 0.55], [0.11, -0.09, 3.63]]}, {"site": "P", "mean": 4.55, "tensor": [[4.49, 0.61, 0.31], [-0.27, 4.36, -0.35], [-0.19, 0.54, 4.79]]}, {"site": "O1", "mean": -1.99, "tensor": [[-1.04, -0.26, -0.41], [-0.29, -2.0, -1.27], [-0.27, -1.21, -2.94]]}, {"site": "O2", "mean": -2.13, "tensor": [[-2.59, 0.19, 0.97], [0.33, -1.83, 0.41], [1.03, 0.23, -1.96]]}, {"site": "O3", "mean": -1.97, "tensor": [[-1.24, -0.4, 0.29], [-0.66, -2.86, 0.94], [0.4, 1.05, -1.81]]}, {"site": "O4", "mean": -2.04, "tensor": [[-2.98, -0.96, -1.05], [-0.83, -1.44, -0.3], [-1.08, -0.5, -1.71]]}], "infrared_active_frequencies_cm-1": [93, 109, 137, 144, 177, 199, 199, 213, 235, 298, 298, 321, 341, 352, 355, 374, 422, 458, 469, 533, 541, 584, 602, 624, 643, 881, 883, 1047, 1048, 1066, 1077, 1152, 1178], "permittivity_that_each_adds": [0.02, 0.19, 0.01, 0.31, 0.0, 0.05, 0.14, 0.25, 0.28, 0.43, 0.15, 0.14, 0.67, 0.09, 0.56, 0.02, 0.01, 0.21, 0.02, 0.0, 0.01, 0.01, 0.02, 0.04, 0.04, 0.31, 0.0, 0.23, 0.16, 0.19, 0.02, 0.08, 0.0], "other_optical_frequencies_cm-1": [91, 109, 113, 127, 135, 145, 178, 181, 190, 207, 221, 260, 273, 288, 331, 352, 358, 382, 401, 411, 436, 457, 537, 550, 596, 609, 640, 644, 939, 953, 1047, 1057, 1059, 1079, 1083, 1206], "highest_polar_longitudinal_frequency_cm-1": 1241}, "measured": ["Measured on FePO4 (heterosite, Pnma): refractive index 1.86 (at 589 nm, least principal value, natural mineral, may contain Mn).", "Measured on FePO4 (heterosite, Pnma): refractive index 1.89 (at 589 nm, middle principal value, natural mineral, may contain Mn).", "Measured on FePO4 (heterosite, Pnma): refractive index 1.91 (at 589 nm, greatest principal value, natural mineral, may contain Mn)."], "structure": {"cell": {"a": 5.546, "b": 7.476, "c": 9.274, "beta": 120.07}, "sites": [["Fe", "4e", 0.1715, 0.1919, 0.0603], ["P", "4e", 0.1852, 0.5435, 0.2715], ["O", "4e", 0.0138, 0.1395, 0.3891], ["O", "4e", 0.0462, 0.5253, 0.3829], ["O", "4e", 0.2455, 0.145, 0.737], ["O", "4e", 0.4527, 0.6505, 0.3716]], "relaxed_in": "r²SCAN+U (U = 2.5 eV on Fe)", "starting_structure": "a measured one from the Crystallography Open Database"}, "ground_state": {"method": "r²SCAN+U", "program": "dft", "energy_above_hull_meV_per_atom": 11, "magnetic_order": "antiferromagnetic"}, "notes_on_the_results": {"notes": ["Of the 4.65 that the ions add to the mean permittivity, 0.67 comes from the vibration at 341 cm⁻¹ (kinetic energy 51% O and 48% Fe), 0.56 from that at 355 cm⁻¹ (65% O and 33% Fe) and 0.43 from that at 298 cm⁻¹ (61% O and 36% Fe). The lowest vibration that adds 0.1 or more is at 109 cm⁻¹ (77% O and 17% Fe), and adds 0.19. The polar vibrations' mean frequency, weighted by what each adds and taken over inverse squares, is 260 cm⁻¹.", "The lowest optical vibration's kinetic energy is 66% O, 17% P and 16% Fe, and the highest one's 67% O and 33% P.", "The structure's symmetry forbids piezoelectricity.", "For comparison, the crystal was relaxed again and calculated wholly in PBEsol, with a U of 3.5 eV on Fe. Its volume there is 0.6% larger. Its gap on the k-mesh is then 2.41 eV. That gives a mean electronic permittivity of 3.84 and a static one of 9.07, with the lowest vibration at 86 cm⁻¹. That relaxation, and any run in PBEsol with phonons or Berry phases, count in this record's times, but not in its values.", "The remaining notes are on the crystal's structure and ground state.", "The crystal lies 11 meV per atom above another structure of this formula, one from the Materials Project in space group P-1."]}, "run_times": {"this_property": ["r²SCAN+U finite-difference Γ-point phonons with their ground state (48 atoms, 18 k-points, spin-polarised): 42 min on 16 vCPUs (AMD EPYC).", "r²SCAN+U single point with Berry-phase polarisation, 4 runs (48 atoms, 3×3×3 k-mesh, spin-polarised): 22 to 32 s each on one H100 GPU, summing to 1.9 min.", "r²SCAN+U single point with Berry-phase polarisation, 33 runs (48 atoms, 3×3×3 k-mesh, spin-polarised): 3.5 to 19 min each on 16 vCPUs, summing to 3.1 h.", "HSE06 single point (48 atoms, 6 k-points, spin-polarised): 34 s on 16 vCPUs (AMD EPYC).", "HSE06 DFPT permittivity and Born charges with their ground state (48 atoms, 6 k-points, spin-polarised): 16 min on 32 vCPUs (AMD EPYC).", "PBEsol+U single point, 2 runs (48 atoms, spin-polarised): 16 s (18 k-points) and 45 s (64 k-points) on 16 vCPUs (AMD EPYC).", "PBEsol+U relaxation (48 atoms, 18 k-points, spin-polarised, 6 steps): 24 s on 16 vCPUs (AMD EPYC).", "PBEsol+U single point with band energies, 2 runs (48 atoms, 64 k-points, spin-polarised): 68 s (bands at 35 k-points) and 82 s (bands at 70 k-points) on 16 vCPUs (AMD EPYC).", "PBEsol+U DFPT Γ-point phonons, permittivity and Born charges with their ground state (48 atoms, 24 k-points, further k-points of its own for the field's response, spin-polarised): 4.7 min on 16 vCPUs (AMD EPYC 9R45).", "Together these used 71 vCPU-hours and 1.9 min of an H100."]}}